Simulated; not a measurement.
{"formula": "Rh3Ir2Pt4", "space_group": "C2/m", "property": "electric field gradients and quadrupole couplings", "method": {"name": "r²SCAN", "program": "dft", "known_error": "These runs use's own PAW data, which differ from the ground state's."}, "notes": ["The gradients are for atoms at rest. Vzz is the tensor's principal value of largest size. A coupling is the size of eQVzz/h, for the isotope's tabulated quadrupole moment Q (Stone, IAEA, INDC(NDS)-0833, 2021). A site's number counts its element's sites in the structure's order.", "Spin–orbit coupling is left out, which can move the gradients at and beside Ir and Pt. In our tests it moved some heavy elements' by next to nothing, and Bi's in Bi₂Se₃ by over half."], "caution": "Some of these results are doubtful; see the notes after them.", "values": {"sites": {"Rh1": {"Vzz_1e21_V_per_m2": 1.41, "asymmetry": 0.45}, "Rh2": {"Vzz_1e21_V_per_m2": -0.81, "asymmetry": 0.51}, "Ir": {"Vzz_1e21_V_per_m2": -0.44, "asymmetry": 0.34, "Vzz_axis": "towards a neighbouring Pt", "isotope": "191Ir", "quadrupole_coupling_size_MHz": 8.74, "highest_NQR_line_MHz": 4.45}, "Pt1": {"Vzz_1e21_V_per_m2": -1.75, "asymmetry": 0.44}, "Pt2": {"Vzz_1e21_V_per_m2": -0.81, "asymmetry": 0.83}}}, "structure": {"cell": {"a": 11.603, "b": 3.866, "c": 6.137, "beta": 108.31}, "sites": [["Rh", "2a", 0, 0, 0], ["Rh", "4i", 0.1126, 0, 0.676], ["Ir", "4i", 0.3325, 0, 0.0032], ["Pt", "4i", 0.2223, 0, 0.3281], ["Pt", "4i", 0.4472, 0, 0.6718]], "relaxed_in": "r²SCAN", "starting_structure": "a calculated one from the Alexandria database"}, "ground_state": {"method": "r²SCAN", "program": "dft", "energy_above_hull_meV_per_atom": 38, "magnetic_order": "none"}, "notes_on_the_results": {"notes": ["At Ir, a coarser mesh of k-points changes the gradient by 11%.", "By Löwdin's projections in the DFT code, Ir's d orbitals hold 7.84 electrons, and dxy + dx²−y² − (dxz + dyz)/2 − dz² is −0.01, with z along the axis of Vzz. These counts move charge from anions to cations, so they compare only between sites with like neighbours, and to about 0.03 electron. A positive imbalance makes Vzz more positive, but uneven p orbitals, which aren't counted, often outweigh it.", "The gradient at Pt1 and Pt2 is what is left of large parts that cancel.", "The gradient at Ir is less sure than the known error says.", "At Rh1, Rh2, Pt1 and Pt2, a coarser mesh of k-points may change the gradient by up to a quarter, or by 0.04 × 10²¹ V/m² where it is small.", "We haven't compared a gradient at Pt1 and Pt2 with measurement, so the known error doesn't cover it.", "Where the asymmetry is near 1, Vzz's sign and axis say little."]}, "run_times": {"this_property": ["r²SCAN single point with electric field gradients (9 atoms, 3,240 k-points): 41 s on 16 vCPUs (Intel Xeon).", "r²SCAN single point with electric field gradients on a coarser k-mesh as a check (9 atoms, 1,617 k-points): 57 s on 16 vCPUs (Intel Xeon).", "r²SCAN single point (9 atoms, 784 k-points): 23 s on 16 vCPUs (AMD EPYC).", "Together these used 32 vCPU-minutes."]}}